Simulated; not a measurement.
{"formula": "C9H6CrO3", "space_group": "P2_1/m", "property": "band gap under pressure", "method": {"name": "r²SCAN+rVV10, from cells of slightly less and more volume with the shape and atoms relaxed, at 0 K", "program": "dft", "known_error": "In our tests of r²SCAN on nine mostly stiff crystals without moments, the gap's dE/d ln V was on average 1.0 eV from the measured one and its dE/dP 7 meV per GPa, though a soft crystal's error per GPa can be many times that."}, "notes": ["Its molecules, chains or layers are only weakly bound to one another, so the modulus, and any slope per GPa, is rough.", "The remaining notes are on the crystal's structure and ground state.", "In a crystal of molecules, the gap in r²SCAN+rVV10 was typically 35 to 45% narrower than by G₀W₀ in our tests."], "caution": "Some of these results are doubtful; see the notes after them.", "values": {"gap_slope_with_pressure_meV_per_GPa": -42.7, "gap_slope_with_log_volume_eV": 0.53, "least_direct_gap_slope_with_log_volume_eV": 0.52, "hydrostatic_bulk_modulus_GPa": 12.4}, "structure": {"cell": {"a": 5.878, "b": 10.782, "c": 6.422, "beta": 99.8}, "sites": [["Cr", "2e", 0.1669, 0.25, 0.4828], ["H", "4f", 0.1074, 0.0187, 0.7316], ["H", "4f", 0.2559, 0.6345, 0.3968], ["H", "4f", 0.4698, 0.1351, 0.8642], ["C", "2e", 0.944, 0.25, 0.2491], ["C", "4f", 0.099, 0.6843, 0.3358], ["C", "4f", 0.1053, 0.1192, 0.7369], ["C", "4f", 0.3115, 0.1851, 0.8108], ["C", "4f", 0.3252, 0.1347, 0.3592], ["O", "2e", 0.7957, 0.25, 0.1048], ["O", "4f", 0.4275, 0.0631, 0.2759]], "relaxed_in": "r²SCAN+rVV10", "starting_structure": "a measured one from the Crystallography Open Database"}, "ground_state": {"method": "r²SCAN+rVV10", "program": "dft", "energy_above_hull_meV_per_atom": 354, "band_gap_eV": 3.33, "magnetic_order": "none"}, "notes_on_the_results": {"notes": ["With 2% less and more volume (steps of 0.02 in ln V), and the shape and atoms relaxed, the pressure changes by +0.27 and −0.23 GPa, which is a bulk modulus of 12.4 GPa. Each 1% of volume changes a by 0.36%, b by 0.32% and c by 0.38%, and the angles too.", "The r²SCAN+rVV10 gap changes by −11 meV when squeezed and by +11 meV when stretched, so dE/d ln V is 0.53 eV and dE/dP is −42.7 meV per GPa.", "The least direct gap changes by −11 meV when squeezed and by +10 meV when stretched, so its dE/d ln V is 0.52 eV and its dE/dP is −41.9 meV per GPa.", "A slope of under 1 eV in the volume is within the method's error, so even its sign is unsure."]}, "run_times": {"this_property": ["r²SCAN+rVV10 relaxation in a fixed cell, 9 runs (38 atoms, 108 k-points): from 12 s (3 steps) to 79 s (7 steps) on 16 vCPUs, summing to 4.0 min.", "r²SCAN+rVV10 single point with band energies, 3 runs (38 atoms, 36 k-points): from 6 s (bands at 37 k-points) to 7 s (bands at 35 k-points) on 16 vCPUs (AMD EPYC), summing to 20 s.", "Together these used 69 vCPU-minutes."]}}